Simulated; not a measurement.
{"formula": "TmAu", "space_group": "Pm-3m", "property": "relaxed structure and ground state", "method": {"name": "RPBE", "program": "our DFT code", "in_general": "The crystal is relaxed with density functional theory in our DFT code, a plane-wave PAW code, using RPBE, a GGA functional, with spin. DFT starts from a learned potential's guess (PET-MAD or PET-OMat) where that lies near the starting structure, and from the starting structure too where the guess goes far. A few collinear magnetic orders are tried wherever a moment survives, and the relaxation keeps the starting symmetry unless such an order lowers it. All this is at 0 K, for perfectly ordered crystals, without zero-point energy, spin–orbit coupling, a Hubbard U or long-range dispersion forces.", "caveats": ["Holding 4f in the core can leave false steps in formation energy against La and Lu, which keep it in the valence. We haven't measured them in RPBE. A frozen 4f shell overstates the lanthanides' contraction. In our r²SCAN tests against measured cells, insulators' volumes were typically 2% too large with Pr or Nd and 1 to 2% too small with Dy to Tm, against 0.5% too large with Y, La or Lu.", "Our PAW files hold the 4f electrons of Tm in the core, as those of a trivalent ion, so its 4f moments and levels are left out unless a method treats that shell by name."]}, "notes": ["Tm is calculated as trivalent, with its 4f electrons held in the core, so their moment and levels are left out. Its PAW file is pslibrary's, regenerated by Quantum ESPRESSO 7.5's atomic code with an added f projector that was set by agreement with VASP.", "Holding 4f in the core can leave false steps in formation energy against La and Lu, which keep it in the valence. We haven't measured them in RPBE. A frozen 4f shell overstates the lanthanides' contraction. In our r²SCAN tests against measured cells, insulators' volumes were typically 2% too large with Pr or Nd and 1 to 2% too small with Dy to Tm, against 0.5% too large with Y, La or Lu."], "values": {"volume_Å3_per_atom": 23.1, "density_g_per_cm3": 13.15, "formation_energy_eV_per_atom": -0.885, "band_gap_eV": 0.0, "magnetic_order_without_4f_moments": "none"}, "structure": {"cell": {"a": 3.588}, "sites": [["Tm", "1a", 0, 0, 0], ["Au", "1b", 0.5, 0.5, 0.5]], "relaxed_in": "RPBE", "starting_structure": "a measured one from the Crystallography Open Database", "before_relaxation": {"space_group": "Pm-3m", "cell": {"a": 3.52}, "sites": [["Tm", "1a", 0, 0, 0], ["Au", "1b", 0.5, 0.5, 0.5]]}}, "measured": ["Measured at an unlisted temperature: a = 3.520 Å (McMasters et al., Journal of the Less Common Metals, 1971; COD 1510316). The relaxed volume is 5.9% larger."], "notes_on_the_results": {"notes": ["Relaxed TmAu: space group Pm-3m, 2 atoms in the primitive cell, 23.10 Å³ per atom, 13.15 g/cm³", "Neighbours: Tm has 8 Au at 3.11 Å and 6 Tm at 3.59 Å. Au has 8 Tm at 3.11 Å and 6 Au at 3.59 Å.", "Formation energy: −0.885 eV per atom, from hcp Tm (space group P6_3/mmc) and fcc Au (space group Fm-3m).", "Magnetism: no moments. No lower state came from starting with parallel spins. Tm's 4f moment is left out, since its 4f electrons are held in the core.", "Band gap (RPBE): none, so it is a metal. The density of states at the Fermi level, averaged over about 0.1 eV, is 0.50 per eV per atom."]}, "run_times": {"this_calculation": ["Our DFT code, RPBE single point, 4 runs (2 atoms): from 2 s (256 k-points, spin-polarised) to 4 s (1,372 k-points, spin-polarised, light settings) on 4 vCPUs (Intel Xeon), summing to 12 s.", "Our DFT code, RPBE relaxation, 2 runs (2 atoms): 12 s (4,394 k-points, 4 steps) and 17 s (2,048 k-points, 7 steps) on 4 vCPUs (Intel Xeon).", "Our DFT code, RPBE single point with band energies (2 atoms, 11×11×11 k-mesh, bands at 176 k-points): 4 s on 4 vCPUs (Intel Xeon).", "Together these used 3.0 vCPU-minutes."]}}